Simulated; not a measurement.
{"formula": "LaNiRhGaP", "space_group": "P4/nmm", "property": "optical response and colour of a metal", "method": {"name": "r²SCAN", "program": "dft", "known_error": "In our tests on 21 metals, its reflectance near 633 nm missed the measured one by 4 percentage points in the median, but by 19 to 28 in copper, TiN and AuAl₂, and in an earlier test by 38 in VN."}, "notes": ["The spectrum is that of independent particles, without local fields or spin–orbit coupling. The free electrons' damping isn't calculated, but taken as 0.1 eV. The transitions between bands are smeared by 0.1 eV, and their lifetimes, which would smooth peaks and dips, are left out.", "A reflectance is a flat surface's at normal incidence, and the colour is that of its mirror reflection in daylight. They and ε are means over polarisations. The film is free-standing and has that mean ε, and the sunlight is AM1.5G. The sphere is far smaller than the wavelength, and a value for a range is a mean over photon energy.", "r²SCAN misplaces the f levels of La, so the transitions from or to them are unreliable.", "The lowest plasmon is taken as the first energy at which ε₁ rises through zero with an ε₂ under 2, or under 5 if that zero is sharp. The strongest peak of energy loss can lie far higher. Over 8 eV ε₁ often grazes zero, so the plasmon can be many eV wide, and another zero could have counted. Its energy hasn't been tested against measurement."], "values": {"unscreened_plasma_energy_of_free_electrons_eV": 4.51, "least_unscreened_plasma_energy_over_polarisations_eV": 3.93, "polarisation_of_plasmon_and_onset": "across c", "lowest_plasmon_eV": 14.45, "interband_onset_eV": null, "reflectance_percent": {"450 nm": 45, "550 nm": 49, "633 nm": 52, "650 nm": 53}, "permittivity_at_633_nm": {"ε1": -1.4, "ε2": 18}, "interband_ε2": {"0.5 eV": 56, "0.75 eV": 35, "1 eV": 21, "1.25 eV": 14, "1.5 eV": 15, "2 eV": 16, "3 eV": 10, "5 eV": 8.4}, "plasmonic_quality_−ε1/ε2_at_633_nm": 0.08, "colour_CIELAB": {"L*": 76, "a*": -1, "b*": 4, "C*": 4}, "sunlight_absorbed_by_an_opaque_piece_percent": 44, "daylight_through_a_10_nm_film_percent": 29, "width_of_hyperbolic_range_eV": 0.0, "absorption_of_a_small_sphere_in_water_um2_per_um3": {"400 to 700 nm": 20, "700 to 1350 nm": 7.3}, "mean_interband_ε2_from_800_to_2500_nm": 25}, "structure": {"origin_choice": 2, "cell": {"a": 4.106, "c": 10.092}, "sites": [["La", "2c", 0.25, 0.25, 0.2311], ["Ni", "2a", 0.75, 0.25, 0], ["Rh", "2c", 0.25, 0.25, 0.6467], ["Ga", "2b", 0.75, 0.25, 0.5], ["P", "2c", 0.25, 0.25, 0.8863]], "relaxed_in": "r²SCAN", "starting_structure": "a calculated one from the Open Quantum Materials Database"}, "ground_state": {"method": "r²SCAN", "program": "dft", "energy_above_hull_meV_per_atom": 74, "magnetic_order": "none"}, "notes_on_the_results": {"notes": ["The free electrons' plasma energy is 4.51 eV (4.8 across c and 3.9 along c). The plasmon is given for light polarised across c, where the crystal conducts best. That polarisation's ε₁ first rises through zero at 1.30 eV, but with an ε₂ of 14 that is too damped to count as a plasmon. The lowest zero that is sharp, or has little loss, is the plasmon at 14.45 eV.", "Up to 8 eV, the mean ε₂ of the transitions between bands has local peaks of 18 at 1.8 eV, 9.0 at 5.1 eV and 7.9 at 7.2 eV. For light polarised across c, the ε₂ of the transitions between bands is already over 1 at 0.3 eV, the lowest energy that is looked at, so no onset is given. A clear window, in which it stays under 1 just above the plasmon, is looked for only where the plasmon lies under 5 eV.", "At 633 nm, by axis, ε is −1.7 + 22i across c and −0.84 + 9.6i along c. Depending on the polarisation, it reflects 56% across c and 43% along c, a contrast of 13 points.", "The absorption of a small sphere of it in water has no strong, clear peak between 0.5 and 5 eV, but rises to 43 μm² per μm³ by 5 eV. The sphere's plasmon needs ε₁ near −3.5 and a small ε₂.", "From 1.30 eV to 1.91 eV, ε₁ is negative for one polarisation and positive for another, and that is the widest of several such stretches. But to count as hyperbolic it has to be larger in size than ε₂ in both, and no such range is 0.05 eV wide. Within that stretch it comes nearest at 1.56 eV, where ε is 5.9 + 18i across c and −8.5 + 13i along c."]}, "run_times": {"this_property": ["r²SCAN single point with independent-particle optics (10 atoms, 384 k-points, 192-point k-mesh for the optics, 163 bands, k·p interpolation between the k-points): 2.4 min on 4 vCPUs (Intel Xeon)."]}}